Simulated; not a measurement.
{"formula": "BaTi2O5", "space_group": "C2", "property": "effective masses", "method": {"name": "r²SCAN without spin–orbit coupling or phonons, as the bare bands' conductivity masses, averaged over each edge's carriers at 300 K", "program": "The DFT code and BoltzTraP2 26.3.1"}, "notes": ["A carrier's mass is the harmonic mean over directions.", "The distance to the next band is the least at one k-point, among the states within 0.1 eV of the edge.", "Values are capped at 50 mₑ. A heavier mass is only rough, and the interpolation's noise can make it far too light.", "Coordinates of k are in the reciprocal axes of the conventional cell.", "The remaining notes are on the crystal's structure and ground state.", "The gap in r²SCAN is typically 20 to 30% too narrow, by our tests."], "caution": "Some of these results are doubtful; see the notes after them.", "values": {"electron_mass_mₑ": 1.2, "electron_masses_by_direction_mₑ": {"along b": 0.74, "normal to the bc plane": 1.3, "along c": 3.5}, "electron_density_of_states_mass_mₑ": 1.4, "effective_density_of_conduction_states_at_300_K_per_cm3": 4e+19, "conduction_bottom_at": "zone-boundary point k = (1, 0, −0.5)", "distance_to_the_next_conduction_band_eV": 0.13, "hole_mass_mₑ": 3.9, "hole_masses_by_direction_mₑ": {"along b": 1.7, "along c": 5.9, "normal to the bc plane": "over 50"}, "hole_density_of_states_mass_mₑ": 5.5, "effective_density_of_valence_states_at_300_K_per_cm3": 3.2e+20, "valence_top_at": "zone-boundary point k = (0.5, 0.5, −0.5)", "distance_to_the_next_valence_band_eV": 0.24}, "structure": {"cell": {"a": 16.902, "b": 3.926, "c": 9.475, "beta": 102.98}, "sites": [["Ba", "2a", 0, 0, 0], ["Ba", "4c", 0.1317, 0.9979, 0.4836], ["Ti", "4c", 0.0387, 0.4714, 0.7095], ["Ti", "4c", 0.1665, 0.5054, 0.1955], ["Ti", "4c", 0.2064, 0.5098, 0.8729], ["O", "2b", 0, 0.51, 0.5], ["O", "4c", 0.035, 0.0162, 0.7093], ["O", "4c", 0.0577, 0.5111, 0.2111], ["O", "4c", 0.1084, 0.5051, 0.9263], ["O", "4c", 0.1525, 0.5059, 0.6858], ["O", "4c", 0.1753, 0.0065, 0.1627], ["O", "4c", 0.2109, 0.5032, 0.3776], ["O", "4c", 0.2352, 0.0073, 0.8991]], "relaxed_in": "r²SCAN", "starting_structure": "a measured one from the Crystallography Open Database"}, "ground_state": {"method": "r²SCAN", "program": "dft", "energy_above_hull_meV_per_atom": 5, "magnetic_order": "none"}, "notes_on_the_results": {"notes": ["Holes, whose edge lies at the zone-boundary point k = (0.5, 0.5, −0.5): 1.66 mₑ along b, 5.93 along c and 1400 normal to the bc plane, with a harmonic mean of 3.88. Their density-of-states mass, with all bands and valleys, is 5.47 mₑ. At the edge's own wavevector, the next band lies 0.35 eV lower. Among the states within 0.1 eV of the edge, that vertical distance falls to about 0.24 eV."], "on_the_method": {"known_error": "We have no test on bands as narrow as its holes', whose masses depend strongly on the functional, and whose real carriers often hop as small polarons, while in our tests the electrons' masses of 12 semiconductors were 8% off HSE06's."}}, "run_times": {"this_property": ["r²SCAN single point with band energies, 5 runs (24 atoms, 36 k-points): from 15 s (bands at 60 k-points) to 86 s (bands at 320 k-points) on 16 vCPUs, summing to 4.1 min.", "r²SCAN single point with band energies (24 atoms, 36 k-points, bands at 1 k-point): 15 s on 4 vCPUs (AMD EPYC).", "BoltzTraP2, band interpolation and Boltzmann transport (24 atoms, 7 bands, 415 irreducible k-points): 6 s on 4 vCPUs (AMD EPYC).", "Together these used 66 vCPU-minutes."]}}